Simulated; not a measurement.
{"formula": "Cs2Cu3CoF12", "space_group": "P1", "property": "magnetic ground state among collinear orders", "method": {"name": "r²SCAN+U (U = 3 eV on Cu and 2.3 eV on Co)", "program": "dft", "known_error": "On oxides and halides with a U in our tests, it told rightly whether a magnet has a net moment or is an antiferromagnet in 158 of 184, missed measured ordered moments by 0.3 μB on average, and gave an order to 10 of 11 that really have none. Its competing phases and elements may have used any of our builds. Put on one zero, their energies agreed within 0.13 meV per atom in nine of ten, but about one magnetic run in fifty ended in another state."}, "notes": ["The moments are spins alone, and a site's is that within a sphere whose radius is about 0.4 of its atom's shortest bond.", "A label such as Cu3 counts that element's sites, in the structure's order.", "The crystal's structure is within 0.1 Å of space group P-1.", "In our tests on five chlorides and bromides, the gap in r²SCAN with a U was up to 1.5 eV too narrow. We have tested no fluoride, whose gap may be several eV too narrow.", "Where Cu is beyond divalent, the gap and the moments can be false: r²SCAN with a U gave both to LaCuO₃, whose films are paramagnetic metals (Wang et al., arXiv:2504.07369, 2025).", "With a U, an order of the d orbitals can distort a crystal far more than it really does."], "caution": "Some of these results are doubtful; see the notes after them.", "structure": {"cell": {"a": 7.133, "b": 7.236, "c": 7.245, "alpha": 91.53, "beta": 118.93, "gamma": 118.38}, "sites": [["Cs", "1a", 0, 0, 0], ["Cs", "1a", 0.4902, 0.2357, 0.7321], ["Cu", "1a", 0.2438, 0.6175, 0.3646], ["Cu", "1a", 0.7429, 0.618, 0.3646], ["Cu", "1a", 0.7438, 0.1171, 0.365], ["Co", "1a", 0.2434, 0.6174, 0.8643], ["F", "1a", 0.0211, 0.7017, 0.7199], ["F", "1a", 0.1139, 0.5408, 0.054], ["F", "1a", 0.374, 0.6943, 0.6757], ["F", "1a", 0.4665, 0.5335, 0.0101], ["F", "1a", 0.4922, 0.9552, 0.4222], ["F", "1a", 0.4985, 0.5441, 0.4341], ["F", "1a", 0.5131, 0.9285, 0.0601], ["F", "1a", 0.6148, 0.299, 0.2819], ["F", "1a", 0.8784, 0.9388, 0.4525], ["F", "1a", 0.9747, 0.3061, 0.6702], ["F", "1a", 0.9879, 0.6881, 0.2969], ["F", "1a", 0.9943, 0.2795, 0.3066]], "relaxed_in": "r²SCAN+U (U = 3 eV on Cu and 2.3 eV on Co)", "starting_structure": "a calculated one from the Alexandria database"}, "values": {"magnetic_order": "antiferromagnetic", "kind_of_order_is_decided_in_this_method": true, "net_moment_μB_per_formula_unit": 0.0, "site_moments_μB": {"Cu3": [1.18, -1.18], "Cu2": [0.8, -0.8], "Cu1": [0.86, -0.86], "Co": [3.07, -3.07], "F4": [0.15, -0.15], "F1": [0.16, -0.16], "F8": [0.08, -0.08], "F9": [0.14, -0.14], "F6": [0.09, -0.09], "F12": [0.13, -0.13], "F5": [0.13, -0.13]}, "list_of_orders": [{"order": "the ground state's order (spins opposed in half of the Cu–Cu pairs at 3.54 Å, 1/4 at 3.64 Å, 3/4 of the Co–Cu pairs at 3.65 Å and all at 3.67 Å)", "energy_meV_per_magnetic_atom": -33}, {"order": "spins opposed in half of the Cu–Cu pairs at 3.54 Å, 3/4 at 3.64 Å, 1/4 of the Co–Cu pairs at 3.65 Å and all at 3.67 Å", "energy_meV_per_magnetic_atom": -32}, {"order": "Co opposed to Cu (spins opposed in none of the Cu–Cu pairs at 3.54 Å, none at 3.64 Å, all of the Co–Cu pairs at 3.65 Å and all at 3.67 Å)", "energy_meV_per_magnetic_atom": -29}, {"order": "parallel spins", "energy_meV_per_magnetic_atom": 0}]}, "ground_state": {"method": "r²SCAN+U", "program": "dft", "energy_above_hull_meV_per_atom": 0}, "notes_on_the_results": {"notes": ["By their coarse meshes of k-points, the list's energies can be several meV off.", "The crystal's relaxation began in space group R-3m with 18 atoms in the primitive cell, and didn't keep that symmetry.", "Spins are parallel out to 3.56 Å, and opposed in all of the Cu1–Cu2 pairs at 3.58 Å and in none of the Cu2–Cu3 pairs at 3.61 Å. The spins form (−1 1 2) layers 1.5 Å apart, two up and two down. The pairs that F bridges at over 140° are Co–F–Cu at 3.67 Å (143°), all opposed.", "This is the lowest state found from 17 collinear starts. The list's distances and energies, per Cu or Co atom, are from rougher runs with fewer k-points, on the structure to which parallel spins first relaxed. With the two compared states relaxed and with the full k-points, this state lies 42 meV per Cu or Co atom below parallel spins. The list leaves out further states, from −29 up.", "Parallel spins gain 4.6 meV per Cu or Co atom by a distortion that changes the crystal's symmetry, to which an opposed order led, and the comparison allows for that.", "The electrons with a U may settle in several states, and this is the lowest that a search found in this cell. The orbitals with a U have less symmetry than the starting structure, and the atoms were free to follow. A run that starts from free atoms' orbitals, with high parallel spins, ends instead in a metal. That lies 8 meV per atom above the lowest state that a search of the orbitals finds, with both on a starting guess that a learned potential had relaxed and DFT hadn't."]}}